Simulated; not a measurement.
{"material": "amorphous Si₈₁B₁₂Sr₇ oxide", "family": "silicate glasses and oxynitrides", "design": {"base": "Si", "second": "Sr", "second_percent": 7, "third": "B", "third_percent": 12, "fourth": null, "fourth_percent": 0, "nitrogen": 0}, "nominal_atomic_percent": {"B": 4.18, "O": 65.16, "Si": 28.22, "Sr": 2.44}, "method": "One cell of this glass, which learned potentials quenched from the melt and DFT then relaxed. One cell's values scatter about the glass's. Springs kept the hot anions from pairing. So fast a quench leaves more disorder than a real glass has, and the composition may really crystallise or unmix. VASP then calculated the cells in r²SCAN+rVV10 at one k-point, without spin. A cell counts as relaxed if no force is over 0.15 eV/Å. A learned potential proposes how the ions follow a strain or a field, and directions in which it slides are pinned. That can leave one cell's modulus a fifth too high. The moduli are Voigt's averages, an upper bound. Neighbours are counted within 1.32 times the cation's usual distance to its three nearest anions, and their means are over the cations. The mean bond length averages each kind of bond's median. The formation energy is from the elements' crystals and molecules, whose runs had their own cutoff and k-meshes, with no correction. The electrons' responses are plain r²SCAN's. The spectrum is of independent electrons on a finer mesh, with the empty bands raised by HSE06's shift. Tauc's line is fitted where α is 30,000 to 200,000 per cm, and no gap is given where it ends well below the cells' lowest transitions. The index is at 633 nm, from ε∞ in a finite field, with that spectrum's dispersion.", "check_against_measurements": {"summary": "Against measurements on dense films and bulk glasses of oxides and oxynitrides, this method's mean error, and its root-mean-square error in a change, were: density 1% low and 5% (45 cases); Young's modulus 18% low and 21% (29 cases); index 1% high and 3% (34 cases); dielectric constant κ 3% low and 37% (76 cases); Tauc gap 13% low and 23% (31 cases, and 1 with no value). Over amorphous materials of all sorts, they were 1% high and 2% for 50 bond lengths, and 1% high and 13% for 53 coordination numbers. No formation energy or thermal conductivity was compared.", "properties": {"density": {"bar": "met", "least_change_taken_as_resolved": "12%"}, "Young's modulus": {"bar": "missed, with an error in a change of 21% (23% among films), against a bar of 11% and 64% for predicting no change", "least_change_taken_as_resolved": "26%"}, "refractive index": {"bar": "missed, with an error in a change of 4.1% among films, against a bar of 3.5% and 19% for predicting no change", "least_change_taken_as_resolved": "7%"}, "dielectric constant κ": {"bar": "missed, with an error in a change of 37% (45% among films), against a bar of 15% and 90% for predicting no change", "least_change_taken_as_resolved": "45%"}, "Tauc gap": {"bar": "missed, with an error in a change of 23%, against a bar of 9% and 39% for predicting no change", "least_change_taken_as_resolved": "26%"}, "mean bond length": {"bar": "missed, with an error in a change of 2.7% among films, against a bar of 2% and 22% for predicting no change", "least_change_taken_as_resolved": "4%"}, "mean coordination number": {"bar": "missed, with an error in a change of 13% (15% among films), against a bar of 10% and 69% for predicting no change", "least_change_taken_as_resolved": "17%"}}}, "caution": "Some of these results are doubtful; see the notes after them.", "atoms_in_the_cell": {"B": 4, "O": 64, "Si": 28, "Sr": 2}, "density_g_per_cm3": 2.103, "youngs_modulus_gpa": 50.41, "mean_coordination": 3.971, "mean_bond_length_angstrom": 1.685, "formation_energy_ev_per_atom": -2.92, "static_dielectric_constant": 3.783, "refractive_index": 1.435, "tauc_gap_ev": 7.605, "bulk_modulus_gpa": 33.25, "shear_modulus_gpa": 20.207, "electronic_dielectric_constant": 2.038, "hse06_gap_between_levels_at_gamma_ev": 5.895, "failures": [], "structure_from_the_learned_potential": {"cubic_cell_side_angstrom": 11.68, "positions_angstrom": {"B": [[10.014, 11.428, 2.498], [5.823, 6.988, 8.874], [7.05, 2.714, 0.129], [11.544, 6.689, 6.543]], "O": [[1.877, 0.561, 2.202], [2.877, 8.769, 2.177], [6.546, 0.588, 2.982], [4.034, 4.638, 3.941], [5.128, 10.291, 1.749], [1.424, 4.158, 3.119], [7.857, 7.369, 5.547], [5.835, 5.688, 5.493], [7.562, 8.546, 1.65], [8.323, 5.04, 4.589], [10.082, 4.229, 8.948], [11.169, 11.481, 1.818], [10.743, 10.909, 9.56], [2.115, 7.114, 4.191], [0.365, 1.891, 6.683], [8.033, 2.681, 3.768], [10.461, 7.453, 6.279], [9.556, 5.541, 11.394], [4.518, 1.115, 1.246], [7.32, 1.374, 11.648], [6.022, 3.137, 0.901], [5.132, 7.683, 1.548], [1.827, 0.429, 4.986], [4.687, 3.46, 6.408], [7.838, 3.679, 11.233], [0.113, 1.574, 9.198], [0.393, 8.828, 3.006], [8.4, 8.481, 10.876], [3.046, 2.314, 3.895], [11.375, 5.357, 6.85], [9.309, 11.561, 7.363], [7.091, 6.175, 0.54], [0.068, 2.027, 4.093], [2.43, 9.645, 4.585], [10.106, 8.63, 1.213], [4.067, 0.055, 3.601], [8.454, 4.533, 1.949], [9.19, 0.819, 2.565], [0.754, 0.527, 11.436], [5.011, 6.07, 8.87], [9.149, 9.613, 5.659], [4.103, 2.785, 10.779], [11.517, 6.028, 9.468], [10.448, 4.049, 3.369], [4.826, 8.878, 3.966], [9.784, 7.806, 3.79], [0.12, 2.438, 1.579], [9.728, 10.263, 3.142], [10.905, 11.584, 5.327], [4.558, 10.532, 6.145], [8.164, 11.424, 9.708], [3.628, 8.058, 6.2], [8.894, 6.612, 9.103], [8.269, 0.364, 5.006], [8.974, 9.216, 8.467], [3.177, 5.544, 6.18], [2.647, 1.748, 8.055], [6.803, 6.567, 3.194], [9.91, 1.114, 11.107], [3.501, 3.544, 1.583], [8.552, 10.744, 0.508], [1.118, 7.221, 6.579], [6.687, 7.949, 8.917], [1.107, 3.791, 8.415]], "Si": [[6.655, 7.201, 1.734], [3.01, 3.733, 3.096], [7.957, 1.084, 3.587], [0.56, 0.89, 1.319], [10.489, 8.855, 2.78], [1.131, 2.148, 8.096], [2.627, 0.779, 3.597], [7.156, 6.164, 4.711], [9.948, 5.618, 9.839], [8.204, 4.991, 0.446], [0.097, 3.226, 3.017], [9.308, 8.052, 5.333], [1.915, 8.58, 3.477], [8.472, 0.353, 11.185], [5.129, 0.115, 2.338], [11.523, 4.788, 8.348], [8.283, 8.07, 9.345], [4.488, 8.923, 2.374], [9.316, 10.776, 8.759], [3.94, 9.391, 5.287], [8.829, 4.051, 3.429], [4.472, 2.64, 0.612], [9.398, 11.186, 5.791], [8.661, 9.129, 0.639], [11.248, 0.596, 10.325], [4.483, 4.758, 5.522], [0.351, 1.051, 5.325], [2.515, 6.971, 5.784]], "Sr": [[3.761, 3.913, 8.781], [4.153, 1.087, 6.33]]}}, "structure_relaxed_by_dft": {"cubic_cell_side_angstrom": 11.701, "positions_angstrom": {"B": [[10.035, 11.447, 2.5], [5.837, 6.998, 8.888], [7.067, 2.717, 0.149], [11.564, 6.721, 6.549]], "O": [[1.889, 0.566, 2.208], [2.88, 8.778, 2.179], [6.554, 0.584, 2.978], [4.033, 4.643, 3.957], [5.123, 10.31, 1.746], [1.422, 4.155, 3.137], [7.874, 7.376, 5.562], [5.841, 5.7, 5.496], [7.577, 8.566, 1.656], [8.331, 5.046, 4.594], [10.079, 4.239, 8.952], [11.201, 11.509, 1.836], [10.755, 10.939, 9.571], [2.12, 7.122, 4.197], [0.368, 1.877, 6.69], [8.038, 2.681, 3.757], [10.488, 7.497, 6.284], [9.573, 5.551, 11.411], [4.531, 1.121, 1.249], [7.347, 1.379, 11.687], [6.037, 3.141, 0.923], [5.147, 7.696, 1.548], [1.826, 0.411, 4.992], [4.689, 3.474, 6.425], [7.854, 3.688, 11.273], [0.123, 1.58, 9.217], [0.392, 8.837, 3.023], [8.422, 8.5, 10.9], [3.042, 2.311, 3.915], [11.379, 5.388, 6.859], [9.311, 11.587, 7.372], [7.112, 6.19, 0.548], [0.074, 2.013, 4.096], [2.441, 9.652, 4.585], [10.127, 8.645, 1.217], [4.075, 0.053, 3.607], [8.485, 4.551, 1.956], [9.199, 0.811, 2.555], [0.754, 0.518, 11.457], [5.029, 6.075, 8.87], [9.15, 9.633, 5.667], [4.129, 2.816, 10.81], [11.53, 6.029, 9.477], [10.461, 4.032, 3.385], [4.835, 8.889, 3.96], [9.794, 7.819, 3.796], [0.128, 2.44, 1.582], [9.754, 10.279, 3.143], [10.916, 11.598, 5.335], [4.572, 10.554, 6.133], [8.182, 11.458, 9.734], [3.645, 8.068, 6.195], [8.92, 6.639, 9.121], [8.285, 0.361, 4.997], [8.978, 9.244, 8.487], [3.18, 5.557, 6.193], [2.654, 1.767, 8.067], [6.82, 6.584, 3.202], [9.937, 1.12, 11.131], [3.508, 3.534, 1.606], [8.583, 10.764, 0.514], [1.126, 7.236, 6.587], [6.699, 7.959, 8.954], [1.085, 3.796, 8.405]], "Si": [[6.673, 7.217, 1.742], [3.01, 3.733, 3.116], [7.967, 1.083, 3.578], [0.571, 0.889, 1.321], [10.508, 8.864, 2.788], [1.131, 2.152, 8.101], [2.632, 0.774, 3.61], [7.167, 6.176, 4.721], [9.962, 5.628, 9.854], [8.225, 5.005, 0.456], [0.096, 3.22, 3.027], [9.319, 8.072, 5.341], [1.916, 8.586, 3.48], [8.496, 0.359, 11.216], [5.133, 0.114, 2.34], [11.523, 4.796, 8.348], [8.297, 8.094, 9.368], [4.493, 8.935, 2.368], [9.325, 10.806, 8.773], [3.955, 9.403, 5.285], [8.841, 4.054, 3.437], [4.486, 2.65, 0.626], [9.405, 11.205, 5.798], [8.681, 9.147, 0.644], [11.274, 0.6, 10.341], [4.487, 4.774, 5.536], [0.35, 1.037, 5.331], [2.521, 6.986, 5.793]], "Sr": [[3.756, 3.923, 8.793], [4.172, 1.096, 6.343]]}}, "notes_on_the_results": {"known_limit": "Over the 6 cells of amorphous Si₈₁B₁₂Sr₇ oxide, 3 of the 24 B atoms have only two neighbours. The learned potential's fast quench often leaves such atoms, so boron's coordination here, and the properties that depend on it, needn't be a real glass's."}, "run_times": ["melt and quench on the learned potential PET-MAD-S 1.6 (with VASP's single points, to correct its pressure), 6 runs (98 to 100 atoms): 5,409 to 9,269 s each on 4 vCPUs (AMD EPYC).", "r²SCAN+rVV10 relaxation in VASP, 6 runs (98 to 100 atoms): 276 to 1,962 s each on 16 vCPUs (AMD EPYC).", "r²SCAN response to a field in VASP, 4 runs (98 to 100 atoms): 1,463 to 2,088 s each on 16 vCPUs (AMD EPYC, Intel Xeon).", "r²SCAN+rVV10 force constants in VASP, 4 runs (98 to 100 atoms): 593 to 940 s each on 16 vCPUs (AMD EPYC, Intel Xeon).", "r²SCAN+rVV10 elastic constants in VASP, 6 runs (98 to 100 atoms): 924 to 1,415 s each on 16 vCPUs (AMD EPYC, Intel Xeon).", "HSE06 levels in VASP, 4 runs (98 to 100 atoms): 175 to 323 s each on 16 vCPUs (AMD EPYC, Intel Xeon).", "r²SCAN optical spectrum in VASP, 4 runs (98 to 100 atoms): 463 to 688 s each on 16 vCPUs (AMD EPYC, Intel Xeon).", "r²SCAN response to a field in VASP (again, by damped steps, as the Born charges had missed their sum rule), 2 runs (98 to 100 atoms): 1,934 to 2,352 s each on 16 vCPUs (AMD EPYC)."]}